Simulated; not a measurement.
{"formula": "NaYbS2", "space_group": "R-3m", "property": "relaxed structure and formation energy", "method": {"name": "r²SCAN", "program": "our DFT code", "known_error": "On compounds other than oxides and halides in our tests, it missed measured formation enthalpies by 0.06 eV per atom and volumes by 1.6% on average."}, "notes": ["A learned potential took the relaxation's first steps, and DFT finished it. No distortion of lower symmetry was looked for, except any that an order of spins or orbitals brings, so the crystal may be unstable against one.", "The values with spin–orbit coupling rest on a further run, with no atom moved and the spins started along c. All the others leave it out. In our tests on six compounds, our DFT code and VASP differed by 0.01 eV per atom on average in the coupling's effect on the formation energy.", "The hull is built from a list of measured and predicted phases of these elements, in the same method. Most of those were relaxed by a learned potential and then loosely by DFT, which in a few left the potential's cell as it was.", "The states at the Fermi level are averaged over about 0.1 eV.", "The formation energy is relative to bcc Na, fcc Yb and orthorhombic S₈.", "r²SCAN binds trivalent Yb too weakly, by about 0.6 eV for each Yb atom beyond its usual error, and divalent YbCl₂ by 0.4, in our tests against measurement. It also puts Yb's filled 4f levels too high, which narrows the gap of a compound of divalent Yb or closes it.", "r²SCAN can give a metal moments that are too large, or that the real one lacks, and can choose the wrong order."], "caution": "Some of these results are doubtful; see the notes after them.", "structure": {"cell": {"a": 3.95, "c": 19.53}, "sites": [["Na", "3a", 0, 0, 0], ["Yb", "3b", 0, 0, 0.5], ["S", "6c", 0, 0, 0.2415]], "relaxed_in": "r²SCAN", "before_relaxation": {"source": "a measured one from the Crystallography Open Database", "space_group": "R-3m", "cell": {"a": 3.901, "c": 19.736}, "sites": [["Na", "3a", 0, 0, 0], ["Yb", "3b", 0, 0, 0.5], ["S", "6c", 0, 0, 0.2428]]}}, "values": {"formation_energy_eV_per_atom": -1.904, "energy_above_hull_meV_per_atom": 0, "cohesive_energy_eV_per_atom": 4.16, "band_gap_eV": 0.0, "states_at_fermi_level_per_eV_per_atom": 0.47, "unenhanced_sommerfeld_coefficient_mJ_per_K2_per_mol_of_atoms": 1.12, "density_g_per_cm3": 4.91, "volume_Å3_per_atom": 21.99, "magnetic_order": "antiferromagnetic", "kind_of_order_is_decided_in_this_method": true, "net_moment_μB_per_formula_unit": 0.0, "formation_energy_with_spin_orbit_eV_per_atom": -1.929, "band_gap_with_spin_orbit_eV": 0.0, "states_at_fermi_level_with_spin_orbit_per_eV_per_atom": 0.53, "dimensions_of_bonding": 3, "is_polar": false, "nearest_neighbours_Å": {"Yb–S": 2.71, "Na–S": 2.9}, "neighbours": {"Na": "6 S at 2.90 Å [NaS₆ octahedron, angles 86 to 94°]", "Yb": "6 S at 2.71 Å [YbS₆ octahedron, angles 86 to 94°]", "S": "3 Yb at 2.71 Å and 3 Na at 2.90 Å"}, "shortest_distances_of_other_pairs_Å": {"Na–Na": 3.95, "Yb–Yb": 3.95, "Na–Yb": 3.97}, "lowest_mixture_of_other_formulas": [{"formula": "NaYb2S3", "space_group": "Immm", "share_of_atoms": 0.75, "formation_energy_eV_per_atom": -2.198, "structure_is_by_analogy": true}, {"formula": "Na2S2", "space_group": "P6_3/mmc", "share_of_atoms": 0.25, "formation_energy_eV_per_atom": -1.007, "structure_is_from": "the Materials Project"}], "energy_above_that_mixture_meV_per_atom": -3}, "measured": ["Measured at 293 K: a = 3.901 Å and c = 19.736 Å (Schleid and Lissner, European Journal of Solid State and Inorganic Chemistry 30, 829, 1993; COD 4030532). The relaxed volume is 1.5% larger. In the measured cell, the relaxed fractional coordinates put every atom within 0.03 Å of its measured place.", "The measured optical gap is about 2.7 eV, at an unstated temperature, by optical absorption, taken here to be of the form with space group R-3m (quoted by Jia et al., arXiv:2003.09859, 2020).", "Measurements find no magnetic order, down to 0.05 K, by muon spin relaxation, on a powder (Sarkar et al., arXiv:1911.08036, 2019).", "The measured effective moment of the f ion is 4.5 μB, with the field in the basal plane, fitted from 80 to 400 K, by magnetic susceptibility, on a single crystal (Baenitz et al., arXiv:1809.01947, 2018).", "Measured: band gap 2.7 eV (optical absorption).", "Measured: saturation moment per atom 0.4 μB (in a saturating field, in the basal plane, high-field magnetization).", "Measured: volume 22.07 Å³/atom (diffraction)."], "notes_on_the_results": {"notes": ["Through its 6 S, Na shares edges with 6 Na and 6 Yb, and corners with 6 Yb. Through its 6 S, Yb shares edges with 6 Na and 6 Yb, and corners with 6 Na.", "Learned potentials relaxed some other structures of this formula and put them higher, and DFT didn't calculate them, so one may still be lower. The nearest are in space groups P6_3/mmc and I4_1/amd, and are estimated to lie about 20 and 40 meV per atom higher.", "The relaxed crystal is itself among the listed phases, one from the Materials Project, and the Materials Project or the COD lists a sample in its space group.", "With an open 4f shell on Yb, the crystal may really have a gap: in our tests r²SCAN left none in NaYbS₂, to which HSE06 gave 2.2 eV."]}, "run_times": {"relaxation_and_ground_state": ["Our DFT code, r²SCAN single point, 13 runs: from 6 s (4 atoms, 392 k-points, light settings) to 1.9 min (8 atoms, 196 k-points, spin-polarised, light settings) on 4 vCPUs, summing to 7.8 min.", "Our DFT code, r²SCAN single point, 4 runs (spin-polarised): from 22 s (16 atoms, 128 k-points, light settings) to 3.2 min (16 atoms, 784 k-points) on 16 vCPUs (AMD EPYC), summing to 5.3 min.", "Our DFT code, r²SCAN relaxation, 5 runs (spin-polarised): from 48 s (4 atoms, 500 k-points, 7 steps) to 6.7 min (16 atoms, 784 k-points, 4 steps) on 16 vCPUs (AMD EPYC), summing to 13 min.", "Our DFT code, r²SCAN single point with band energies (16 atoms, 784 k-points, bands at 176 k-points, spin-polarised): 2.7 min on 16 vCPUs (AMD EPYC).", "Our DFT code, r²SCAN single point with density of states (16 atoms, 60 k-points, 480-point k-mesh for the density of states, spin-polarised): 35 s on 16 vCPUs (AMD EPYC).", "Our DFT code, r²SCAN+SOC single point with density of states (16 atoms, 60 k-points, 480-point k-mesh for the density of states): 6.4 min on 16 vCPUs (AMD EPYC).", "Together these used 8.0 vCPU-hours."]}}